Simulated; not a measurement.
{"formula": "C12H16CoN2O8", "space_group": "Imm2", "property": "surface energy and band edges", "of": {"face": "(1 1 0)", "terminations": ["O, with H at 0.41 Å, 2 C (out of C2H) at 1.10 Å, H at 1.23 Å and C2O at 1.62 Å beneath it as cut", "H, with H (out of C2H) at 0.29 Å, O at 0.70 Å, 2 H at 1.22 Å and 2 C at 1.90 Å beneath it as cut"]}, "method": {"name": "r²SCAN+rVV10 on a slab", "program": "dft"}, "notes": ["The cut isn't flat, but goes round some atoms.", "The cut breaks only hydrogen bonds, 8.1 H···O (1.67 to 1.73 Å) per nm², for the two new faces together.", "The slab's two sides differ, so its energy and stress are their means, and any pair of numbers is in the order of the terminations.", "The slab is bare and stoichiometric. A learned potential (PET-OMat) chose its cut.", "The remaining notes are on the crystal's structure and ground state.", "Without a U, the gap in r²SCAN+rVV10 of a compound with moments on an open d shell can be several times too narrow.", "r²SCAN+rVV10 can choose the wrong magnetic order, or give one to a crystal that really has none."], "caution": "Some of these results are doubtful; see the notes after them.", "structure": {"cell": {"a": 9.365, "b": 10.174, "c": 7.109}, "sites": [["N", "2a", 0, 0, -0.012], ["N", "2a", 0, 0, 0.381], ["H", "4c", 0.2205, 0, 0.0072], ["H", "4c", 0.2215, 0, 0.3593], ["H", "4d", 0, 0.2572, 0.3971], ["H", "4d", 0, 0.3777, 0.695], ["H", "8e", 0.1454, 0.2106, 0.7952], ["H", "8e", 0.2378, 0.1594, 0.6172], ["Co", "2a", 0, 0, 0.6846], ["C", "4c", 0.1217, 0, 0.0866], ["C", "4c", 0.1219, 0, 0.2818], ["C", "4d", 0, 0.3509, 0.0479], ["C", "4d", 0, 0.3637, 0.3955], ["C", "4d", 0, 0.4313, 0.2251], ["C", "4d", 0, 0.4318, 0.5644], ["O", "8e", 0.1192, 0.3181, 0.9801], ["O", "8e", 0.1518, 0.1443, 0.6949]], "relaxed_in": "r²SCAN+rVV10", "starting_structure": "a measured one from the Crystallography Open Database", "slab": {"atoms": 234, "thickness_A": 20.7, "surface_cell": {"a": 7.79, "b": 12.68, "gamma": 95.6}}}, "values": {"mean_surface_energy_J_per_m2": null, "ionisation_energy_eV": null, "electron_affinity_eV": null}, "ground_state": {"method": "r²SCAN+rVV10", "program": "dft", "energy_above_hull_meV_per_atom": 151, "magnetic_order": "antiferromagnetic"}, "notes_on_the_results": {"notes": ["As cut, the slab has an electric field inside, from a polar cut or from charge that passes between its sides, and it wasn't relaxed. Another termination of this face needn't have one. Such a field tilts a slab's levels, and makes its energy depend on its thickness. So its figures are unreliable, and none is given as a value.", "The remaining notes are on the crystal's structure and ground state.", "In its magnetic order, a distortion strains the crystal by up to 0.4% and shifts atoms by up to 0.01 Å, which is averaged out in the structure that is given."], "on_the_method": {"known_error": "None applies, since it gives no value."}}, "run_times": {"this_property": ["The learned potential PET-OMat, first guess at the structure, which DFT may not use (78 atoms): 29 s on 4 vCPUs (AMD EPYC).", "The learned potential PET-OMat, screening and relaxations of candidate slabs, 8 runs: from 9 s (at most 96 atoms) to 17 min (at most 200 atoms, 3 faces) on 16 vCPUs, summing to 54 min.", "r²SCAN+rVV10 single point, 16 runs (spin-polarised): from 33 s (78 atoms, 3×3×3 k-mesh) to 20 min (234 atoms, 35 k-points, cell with vacuum) on 16 vCPUs (AMD EPYC), summing to 1.9 h.", "r²SCAN+rVV10 single point with band energies (78 atoms, 12 k-points, bands at 1 k-point, spin-polarised): 34 s on 16 vCPUs (AMD EPYC).", "HSE06 single point with band energies (78 atoms, 12 k-points, bands at 1 k-point, spin-polarised): 98 s on 32 vCPUs (AMD EPYC).", "Together these used 46 vCPU-hours.", "These runs were for 4 cuts of its faces together."]}}